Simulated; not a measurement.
{"series": "On surfaces of HfF₄, a metal atom takes 3 NMe₂ in exchange for the surface's halide", "what_changes": "the face or the site", "about": "These values are gathered from the members' own records, and the series may have further members that aren't given here. A pair of members is compared in the methods that have both. The methods disagree on it if two put it in opposite orders, each by more than any stated margin, and it's otherwise too close to tell if one is within that margin. Signs are counted likewise. A percentage is null where the mean size is within the margin. Agreement between methods doesn't show that they're right.", "quantities": [{"quantity": "the energy to take up the last ligand from its acid, in eV", "methods_and_checks": ["A model of a step in thermal atomic layer etching. Materials and reagents are varied systematically, so this pair needn't be a known or workable etch. Each value is the energy of its equation's right side less the left, so a large positive one is a very unfavourable step. What isn't in square brackets is a gas. Each gas is the one written molecule, though some would condense or form dimers, as those of Al and Ga do strongly. Plane-wave PAW DFT, with no zero-point terms. Learned potentials proposed the structures, r²SCAN+rVV10 converged them, and any other method is a single point on those. RPBE has no dispersion term, so can put a state that dispersion binds, as it does a large adsorbed molecule, far too high. This sort missed our check against the temperatures at which chlorosilanes and TiCl₄ begin to etch fluoride powders, which tests only an order. Over 17 cases, the energy of an atom's whole removal from one flat face in r²SCAN+rVV10 put 28 of 38 like pairs (74%) in the measured order, where the mark was 75% and chance gives 50%. Those cases rest on seven slabs, and no other ligand or sort of surface was tested. With two or more ligands on the atom, one search alone can miss a far lower form. "], "members": [{"member": "HfF₄(-111)", "note": "[Hf with 2 NMe₂] + HNMe₂ → [Hf with 3 NMe₂] + HF. NMe₂ is dimethylamide. By a learned potential, the surface with 3 NMe₂ on its Hf atom and 3 F fewer is metastable by about 0.6 eV. This slab ends otherwise than ZrF₄'s of the same face, with two terminal F on the site for one, so their difference isn't the element's.", "r²SCAN+rVV10": 1.12, "HSE06-D3(BJ)": 1.13, "rev-vdW-DF2": 1.15, "RPBE": 2.08, "ωB97M-V": 1.08}, {"member": "HfF₄(100)", "note": "[Hf with 2 NMe₂] + HNMe₂ → [Hf with 3 NMe₂] + HF. With 3 NMe₂, the Hf atom has moved 2.7 Å from its site, and is already partly removed. NMe₂ is dimethylamide. By a learned potential, the surface with 3 NMe₂ on its Hf atom and 3 F fewer is metastable by about 0.6 eV.", "r²SCAN+rVV10": 1.81, "HSE06-D3(BJ)": 1.59, "RPBE": 1.4, "ωB97M-V": 1.76}, {"member": "HfF₄(100) with one added HfF₄ unit", "note": "[Hf with 2 NMe₂] + HNMe₂ → [Hf with 3 NMe₂] + HF. It starts from a rebuilt surface, 0.09 eV below the prepared one in r²SCAN+rVV10, in which the Hf atom has 6 F as neighbours. HSE06-D3(BJ), rev-vdW-DF2 and above all RPBE put the prepared surface below the rebuilt one, which shifts their values wherever only one side is rebuilt. With 2 NMe₂, the Hf atom has moved 2.1 Å from its place in the rebuilt surface. With 3 NMe₂, the Hf atom has moved 2.3 Å from its place in the rebuilt surface, and is already partly removed. NMe₂ is dimethylamide.", "r²SCAN+rVV10": 1.06, "HSE06-D3(BJ)": 0.98, "rev-vdW-DF2": 1.03, "ωB97M-V": 1.01}, {"member": "amorphous HfF₄", "note": "[Hf with 2 NMe₂] + HNMe₂ → [Hf with 3 NMe₂] + HF. NMe₂ is dimethylamide. By a learned potential, the surface with 3 NMe₂ on its Hf atom and 3 F fewer is metastable by about 0.5 eV. Its own record lists a doubt.", "r²SCAN+rVV10": 1.4, "HSE06-D3(BJ)": 1.4, "rev-vdW-DF2": 1.42, "RPBE": 2.29, "ωB97M-V": 1.41}]}, {"quantity": "the energy for the atom to leave with its ligands, in eV", "methods_and_checks": ["A model of a step in thermal atomic layer etching. Materials and reagents are varied systematically, so this pair needn't be a known or workable etch. Each value is the energy of its equation's right side less the left, so a large positive one is a very unfavourable step. What isn't in square brackets is a gas. Each gas is the one written molecule, though some would condense or form dimers, as those of Al and Ga do strongly. Plane-wave PAW DFT, with no zero-point terms. Learned potentials proposed the structures, r²SCAN+rVV10 converged them, and any other method is a single point on those. RPBE has no dispersion term, so can put a state that dispersion binds, as it does a large adsorbed molecule, far too high. This sort missed our check against the temperatures at which chlorosilanes and TiCl₄ begin to etch fluoride powders, which tests only an order. Over 17 cases, the energy of an atom's whole removal from one flat face in r²SCAN+rVV10 put 28 of 38 like pairs (74%) in the measured order, where the mark was 75% and chance gives 50%. Those cases rest on seven slabs, and no other ligand or sort of surface was tested. With two or more ligands on the atom, one search alone can miss a far lower form. "], "members": [{"member": "HfF₄(-111)", "note": "[Hf with 3 NMe₂] → [vacancy] + HfF(NMe₂)₃. By a learned potential, the surface with 3 NMe₂ on its Hf atom and 3 F fewer is metastable by about 0.6 eV. This slab ends otherwise than ZrF₄'s of the same face, with two terminal F on the site for one, so their difference isn't the element's.", "r²SCAN+rVV10": 3.61, "HSE06-D3(BJ)": 3.4, "rev-vdW-DF2": 2.86, "RPBE": 0.32, "ωB97M-V": 3.65}, {"member": "HfF₄(100)", "note": "[Hf with 3 NMe₂] → [vacancy] + HfF(NMe₂)₃. With 3 NMe₂, the Hf atom has moved 2.7 Å from its site, and is already partly removed. By a learned potential, the surface with 3 NMe₂ on its Hf atom and 3 F fewer is metastable by about 0.6 eV.", "r²SCAN+rVV10": 3.6, "HSE06-D3(BJ)": 3.29, "rev-vdW-DF2": 2.83, "RPBE": 0.22, "ωB97M-V": 3.74}, {"member": "HfF₄(100) with one added HfF₄ unit", "note": "[Hf with 3 NMe₂] → [vacancy] + HfF(NMe₂)₃. It starts from a rebuilt surface, 0.09 eV below the prepared one in r²SCAN+rVV10, in which the Hf atom has 6 F as neighbours. HSE06-D3(BJ), rev-vdW-DF2 and above all RPBE put the prepared surface below the rebuilt one, which shifts their values wherever only one side is rebuilt. With 3 NMe₂, the Hf atom has moved 2.3 Å from its place in the rebuilt surface, and is already partly removed.", "r²SCAN+rVV10": 3.4, "HSE06-D3(BJ)": 3.03, "rev-vdW-DF2": 2.58, "RPBE": 0.05, "ωB97M-V": 3.45}, {"member": "amorphous HfF₄", "note": "[Hf with 3 NMe₂] → [vacancy] + HfF(NMe₂)₃. By a learned potential, the surface with 3 NMe₂ on its Hf atom and 3 F fewer is metastable by about 0.5 eV. Its own record lists a doubt.", "r²SCAN+rVV10": 3.43, "HSE06-D3(BJ)": 3.04, "rev-vdW-DF2": 2.49, "ωB97M-V": 3.51}]}, {"quantity": "the energy of the whole removal from this site, in eV", "methods_and_checks": ["A model of a step in thermal atomic layer etching. Materials and reagents are varied systematically, so this pair needn't be a known or workable etch. Each value is the energy of its equation's right side less the left, so a large positive one is a very unfavourable step. What isn't in square brackets is a gas. Each gas is the one written molecule, though some would condense or form dimers, as those of Al and Ga do strongly. Plane-wave PAW DFT, with no zero-point terms. Learned potentials proposed the structures, r²SCAN+rVV10 converged them, and any other method is a single point on those. RPBE has no dispersion term, so can put a state that dispersion binds, as it does a large adsorbed molecule, far too high. This sort missed our check against the temperatures at which chlorosilanes and TiCl₄ begin to etch fluoride powders, which tests only an order. Over 17 cases, the energy of an atom's whole removal from one flat face in r²SCAN+rVV10 put 28 of 38 like pairs (74%) in the measured order, where the mark was 75% and chance gives 50%. Those cases rest on seven slabs, and no other ligand or sort of surface was tested. With two or more ligands on the atom, one search alone can miss a far lower form. "], "members": [{"member": "HfF₄(-111)", "note": "[surface] + 3 HNMe₂ → [vacancy] + HfF(NMe₂)₃ + 3 HF. This slab ends otherwise than ZrF₄'s of the same face, with two terminal F on the site for one, so their difference isn't the element's.", "r²SCAN+rVV10": 6.41, "HSE06-D3(BJ)": 6.06, "rev-vdW-DF2": 5.65, "RPBE": 4.92, "ωB97M-V": 6.38}, {"member": "HfF₄(100)", "note": "[surface] + 3 HNMe₂ → [vacancy] + HfF(NMe₂)₃ + 3 HF.", "r²SCAN+rVV10": 7.1, "HSE06-D3(BJ)": 6.5, "rev-vdW-DF2": 6.0, "RPBE": 4.56, "ωB97M-V": 7.12}, {"member": "HfF₄(100) with one added HfF₄ unit", "note": "[surface] + 3 HNMe₂ → [vacancy] + HfF(NMe₂)₃ + 3 HF. It starts from a rebuilt surface, 0.09 eV below the prepared one in r²SCAN+rVV10, in which the Hf atom has 6 F as neighbours. HSE06-D3(BJ), rev-vdW-DF2 and above all RPBE put the prepared surface below the rebuilt one, which shifts their values wherever only one side is rebuilt.", "r²SCAN+rVV10": 5.66, "HSE06-D3(BJ)": 4.88, "rev-vdW-DF2": 4.57, "ωB97M-V": 5.7}, {"member": "amorphous HfF₄", "note": "[surface] + 3 HNMe₂ → [vacancy] + HfF(NMe₂)₃ + 3 HF. Its own record lists a doubt.", "r²SCAN+rVV10": 6.44, "HSE06-D3(BJ)": 5.99, "rev-vdW-DF2": 5.53, "RPBE": 4.47, "ωB97M-V": 6.48}]}, {"quantity": "the energy to take up the last ligand from another reagent, in eV", "methods_and_checks": ["A model of a step in thermal atomic layer etching. Materials and reagents are varied systematically, so this pair needn't be a known or workable etch. Each value is the energy of its equation's right side less the left, so a large positive one is a very unfavourable step. What isn't in square brackets is a gas. Each gas is the one written molecule, though some would condense or form dimers, as those of Al and Ga do strongly. Plane-wave PAW DFT, with no zero-point terms. Learned potentials proposed the structures, r²SCAN+rVV10 converged them, and any other method is a single point on those. RPBE has no dispersion term, so can put a state that dispersion binds, as it does a large adsorbed molecule, far too high. This sort missed our check against the temperatures at which chlorosilanes and TiCl₄ begin to etch fluoride powders, which tests only an order. Over 17 cases, the energy of an atom's whole removal from one flat face in r²SCAN+rVV10 put 28 of 38 like pairs (74%) in the measured order, where the mark was 75% and chance gives 50%. Those cases rest on seven slabs, and no other ligand or sort of surface was tested. With two or more ligands on the atom, one search alone can miss a far lower form. "], "members": [{"member": "HfF₄(-111)", "note": "[Hf with 2 NMe₂] + Ga(NMe₂)₃ → [Hf with 3 NMe₂] + GaF(NMe₂)₂. By a learned potential, the surface with 3 NMe₂ on its Hf atom and 3 F fewer is metastable by about 0.6 eV. This slab ends otherwise than ZrF₄'s of the same face, with two terminal F on the site for one, so their difference isn't the element's.", "r²SCAN+rVV10": 0.38, "HSE06-D3(BJ)": 0.45, "rev-vdW-DF2": 0.46, "RPBE": 1.17, "ωB97M-V": 0.38}, {"member": "HfF₄(100)", "note": "[Hf with 2 NMe₂] + Ga(NMe₂)₃ → [Hf with 3 NMe₂] + GaF(NMe₂)₂. With 3 NMe₂, the Hf atom has moved 2.7 Å from its site, and is already partly removed. By a learned potential, the surface with 3 NMe₂ on its Hf atom and 3 F fewer is metastable by about 0.6 eV.", "r²SCAN+rVV10": 1.08, "HSE06-D3(BJ)": 0.91, "rev-vdW-DF2": 0.78, "RPBE": 0.49, "ωB97M-V": 1.06}, {"member": "HfF₄(100) with one added HfF₄ unit", "note": "[Hf with 2 NMe₂] + Ga(NMe₂)₃ → [Hf with 3 NMe₂] + GaF(NMe₂)₂. It starts from a rebuilt surface, 0.09 eV below the prepared one in r²SCAN+rVV10, in which the Hf atom has 6 F as neighbours. HSE06-D3(BJ), rev-vdW-DF2 and above all RPBE put the prepared surface below the rebuilt one, which shifts their values wherever only one side is rebuilt. With 2 NMe₂, the Hf atom has moved 2.1 Å from its place in the rebuilt surface. With 3 NMe₂, the Hf atom has moved 2.3 Å from its place in the rebuilt surface, and is already partly removed.", "r²SCAN+rVV10": 0.32, "HSE06-D3(BJ)": 0.29, "rev-vdW-DF2": 0.34, "ωB97M-V": 0.31}, {"member": "amorphous HfF₄", "note": "[Hf with 2 NMe₂] + Ga(NMe₂)₃ → [Hf with 3 NMe₂] + GaF(NMe₂)₂. By a learned potential, the surface with 3 NMe₂ on its Hf atom and 3 F fewer is metastable by about 0.5 eV. Its own record lists a doubt.", "r²SCAN+rVV10": 0.66, "HSE06-D3(BJ)": 0.72, "rev-vdW-DF2": 0.72, "RPBE": 1.38, "ωB97M-V": 0.71}]}, {"quantity": "the energy of the whole removal from this site by that reagent, in eV", "methods_and_checks": ["A model of a step in thermal atomic layer etching. Materials and reagents are varied systematically, so this pair needn't be a known or workable etch. Each value is the energy of its equation's right side less the left, so a large positive one is a very unfavourable step. What isn't in square brackets is a gas. Each gas is the one written molecule, though some would condense or form dimers, as those of Al and Ga do strongly. Plane-wave PAW DFT, with no zero-point terms. Learned potentials proposed the structures, r²SCAN+rVV10 converged them, and any other method is a single point on those. RPBE has no dispersion term, so can put a state that dispersion binds, as it does a large adsorbed molecule, far too high. This sort missed our check against the temperatures at which chlorosilanes and TiCl₄ begin to etch fluoride powders, which tests only an order. Over 17 cases, the energy of an atom's whole removal from one flat face in r²SCAN+rVV10 put 28 of 38 like pairs (74%) in the measured order, where the mark was 75% and chance gives 50%. Those cases rest on seven slabs, and no other ligand or sort of surface was tested. With two or more ligands on the atom, one search alone can miss a far lower form. "], "members": [{"member": "HfF₄(-111)", "note": "[surface] + 3 Ga(NMe₂)₃ → [vacancy] + HfF(NMe₂)₃ + 3 GaF(NMe₂)₂. This slab ends otherwise than ZrF₄'s of the same face, with two terminal F on the site for one, so their difference isn't the element's.", "r²SCAN+rVV10": 4.2, "HSE06-D3(BJ)": 4.02, "rev-vdW-DF2": 3.57, "RPBE": 2.19, "ωB97M-V": 4.29}, {"member": "HfF₄(100)", "note": "[surface] + 3 Ga(NMe₂)₃ → [vacancy] + HfF(NMe₂)₃ + 3 GaF(NMe₂)₂.", "r²SCAN+rVV10": 4.89, "HSE06-D3(BJ)": 4.45, "rev-vdW-DF2": 3.92, "RPBE": 1.83, "ωB97M-V": 5.02}, {"member": "HfF₄(100) with one added HfF₄ unit", "note": "[surface] + 3 Ga(NMe₂)₃ → [vacancy] + HfF(NMe₂)₃ + 3 GaF(NMe₂)₂. It starts from a rebuilt surface, 0.09 eV below the prepared one in r²SCAN+rVV10, in which the Hf atom has 6 F as neighbours. HSE06-D3(BJ), rev-vdW-DF2 and above all RPBE put the prepared surface below the rebuilt one, which shifts their values wherever only one side is rebuilt.", "r²SCAN+rVV10": 3.45, "HSE06-D3(BJ)": 2.83, "rev-vdW-DF2": 2.49, "ωB97M-V": 3.6}, {"member": "amorphous HfF₄", "note": "[surface] + 3 Ga(NMe₂)₃ → [vacancy] + HfF(NMe₂)₃ + 3 GaF(NMe₂)₂. Its own record lists a doubt.", "r²SCAN+rVV10": 4.24, "HSE06-D3(BJ)": 3.95, "rev-vdW-DF2": 3.45, "RPBE": 1.74, "ωB97M-V": 4.39}]}]}